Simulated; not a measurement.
{"step": "CCHCHCHC(C)CHC* → CCHC(C)CHCHCC* + H*", "covered_by": "CN*, 2 in the cell, or 2.0 a nm²", "face": "Ru(0001)", "about": "Part of a network of reactions for the thermal atomic layer deposition of Ru on itself. The slab was cut from the crystal at rev-vdW-DF2's lattice (a = 2.711, c = 4.276 Å), and is 6.4 Å thick, with its lowest 50% of atoms held. In rev-vdW-DF2's tests of this slab with Cl, CO and an adatom, a finer k-mesh than the energies' moved an energy of adsorption by up to 0.01 eV (0.5%), a wider cell (where the site was the same) by 0.01 eV (0.6%), and more held layers by 0.07 eV (3.3%), where the percentages are of those energies' mean size.", "method": "Plane-wave PAW DFT in our DFT code. rev-vdW-DF2 made the structures and vibrations, from starts that learned potentials proposed, and r²SCAN+rVV10, optB88-vdW and RPBE are single points on those structures. optB88-vdW is close kin to rev-vdW-DF2, so their agreement shows little. RPBE has no dispersion, so it binds large fragments too weakly, to the slab and to each other. A star marks what is adsorbed. Energies are electronic, with no zero-point energy unless they say so. PET-MAD ran with D3 dispersion. The slab is Ru64, with its lowest 32 atoms held, in a cell of 1.02 nm² by 25 Å, with a dipole correction. Its k-mesh is 2×2 shifted for structures and 3×3 shifted for energies, which are extrapolated from a Gaussian smearing of 0.2 eV. Each energy had a search for lower electronic states. rev-vdW-DF2's also tested for a magnet, and the other methods have spin only where it found one. In a bond or a structure the slab's atoms are marked (s) and the layer's (l), and z is from the slab's highest atom under the layer alone. Atoms count as bonded within 1.22 times the sum of their covalent radii plus 0.1 Å, and hollows of different stacking aren't told apart. Wavenumbers are with the slab held still, so by the reduced mass the stretch of a bond to one of its atoms is too low, by up to about half where that atom is much the lighter. The layer is held still too, so the stretch of a heavy atom's bond to one of its light atoms can be several times too low. The layer's copies are spectators, and whatever the equation names is added to them. Every structure has that same count, which stay whole on the slab but are arranged anew, and its energy is taken against the layer alone, as its own search arranged it, which needn't be the lowest way. What is added can squeeze the spectators into the rest of a small cell, which can cost more than on a wide face at this coverage. Only a metal atom that is added, bare or in a complex, may bond to spectators, and not if one of its ligands is their like. Any other bond to one counts as another species, and so as another step. Whether such a layer would form, or last at a process's temperature, isn't tested here. Each reactant and product is at its lowest found, in a cell of its own with the whole layer.", "the_layer_alone_in_rev-vdW-DF2": {"copies_by_their_bonds": {"C to 3 Ru; N to 2 Ru": 2}}, "search": "The learned potential PET-MAD began 18 scans and 40 guesses with the bonds half made, tried tops in 64 further arrangements of the spectators, and refined the lowest. DFT tried 3 of its lowest paths, and a lower one may exist. Moves between sites, of the spectators too, are taken to be faster than the step.", "known_errors": ["Against 15 barriers of small molecules on Ru, Rh, Ir and NiAl, derived from measurements (three are those of functionals that match molecular beams, one of them RPBE), the mean absolute error was 0.41 eV (46% of the mean size) in rev-vdW-DF2, 0.50 (55%) in r²SCAN+rVV10, 0.35 (39%) in optB88-vdW and 0.16 (18%) in RPBE. On average rev-vdW-DF2 put the 7 from the gas 0.56 eV (77%) too low, the 5 splittings on the surface 0.29 eV (31%) too low and the 3 recombinations 0.28 eV (22%) too high. In rev-vdW-DF2, 29 differences between them of over 0.2 eV (0.87 on average) were 58% off, and 86% had the right sign. So rev-vdW-DF2 missed our pass mark (0.2 eV and 25%, with differences under 50% off and 85% right in sign). RPBE met it. Trends between faces are barely tested. No measured case had a halogen, a precursor or a large ligand, or was on Mo or a silicide.", "That check is of clean faces. Among spectators only two values were checked, water's binding among O on Ru and CO's barrier to burning among O on Rh (with 0.44 of a layer, against the measured 0.5), and the mean absolute error was 0.18 eV (20% of the mean size) in rev-vdW-DF2, 0.33 (37%) in r²SCAN+rVV10, 0.18 (21%) in optB88-vdW and 0.27 (30%) in RPBE. These are too few for a pass.", "A lower arrangement may exist. A fragment that is no step's reactant has seldom had such a start.", "Of 161 random states and tops on covered faces, a search twice as long from another seed found one lower by over 0.1 eV for 29 (18%), by 1.12 eV at most, and only a higher one for 25. It found one for 1 of the 2 that had none.", "In 14 random cases with no spin in the narrower cells, VASP's r²SCAN+rVV10 gave the saddles' heights over their two ends within 0.008 eV of this program's on average (1.0% of their mean size), and 0.04 eV at worst."], "outcome": "The top is a saddle that was converged on DFT's forces, with a negative curvature along its mode. DFT relaxations from its two sides gave the structures before and after it. Those could stop at 0.05 eV/Å, so either may be a shelf and no true minimum.", "top_above_the_reactants_eV": {"covered": {"rev-vdW-DF2": 1.5, "r²SCAN+rVV10": 1.53, "optB88-vdW": 1.57, "RPBE": 1.53, "range": "0.07 eV, 5% of their mean size (0.07 eV without RPBE)"}, "clean": {"rev-vdW-DF2": 1.38, "r²SCAN+rVV10": 1.41, "optB88-vdW": 1.4, "RPBE": 1.35}}, "top_above_the_products_eV": {"covered": {"rev-vdW-DF2": 1.04, "r²SCAN+rVV10": 1.11, "optB88-vdW": 1.03, "RPBE": 1.0, "range": "0.11 eV, 11% of their mean size (0.08 eV without RPBE)"}, "clean": {"rev-vdW-DF2": 1.14, "r²SCAN+rVV10": 1.33, "optB88-vdW": 0.97, "RPBE": 0.76}}, "reaction_energy_eV": {"covered": {"rev-vdW-DF2": 0.46, "r²SCAN+rVV10": 0.41, "optB88-vdW": 0.54, "RPBE": 0.53, "range": "0.13 eV, 27% of their mean size (0.13 eV without RPBE)", "signs": "agree"}, "clean": {"rev-vdW-DF2": 0.24, "r²SCAN+rVV10": 0.09, "optB88-vdW": 0.43, "RPBE": 0.59}}, "rise_of_the_top_from_the_clean_face_eV": {"rev-vdW-DF2": 0.25, "r²SCAN+rVV10": 0.27, "optB88-vdW": 0.28, "RPBE": 0.41, "range": "0.16 eV, 53% of their mean size (0.03 eV without RPBE)", "signs": "agree"}, "rates": {"about": "By transition-state theory, at kT/h over the highest in free energy of the top and the two sides, with no tunnelling, diffusion or count of equivalent paths. Where two fragments meet, a constant is per site, and is to be multiplied by both coverages. The adsorbate's atoms vibrate harmonically on a rigid slab, with imaginary modes and those under 50 cm⁻¹ raised to that, which understates the entropy of what is loosely bound. They leave out the layer's own vibrations and the entropy of its arrangements.", "°C": [200, 300, 400], "forward": {"rev-vdW-DF2_zero_point_change_to_the_top_eV": -0.2, "rev-vdW-DF2_prefactor_over_the_top_at_300_°C_per_s": "1.6e+13", "log10_rate_constant_per_s": {"rev-vdW-DF2": [-0.8, 1.8, 3.5], "r²SCAN+rVV10": [-1.1, 1.5, 3.3], "optB88-vdW": [-1.6, 1.1, 3.0], "RPBE": [-1.1, 1.5, 3.3], "range": [0.8, 0.7, 0.5], "range_without_RPBE": [0.8, 0.7, 0.5]}}, "backward": {"rev-vdW-DF2_zero_point_change_to_the_top_eV": -0.03, "rev-vdW-DF2_prefactor_over_the_top_at_300_°C_per_s": "7.4e+12", "log10_rate_constant_per_s": {"rev-vdW-DF2": [2.1, 4.0, 5.4], "r²SCAN+rVV10": [1.3, 3.4, 4.8], "optB88-vdW": [2.2, 4.1, 5.4], "RPBE": [2.5, 4.4, 5.7], "range": [1.2, 1.0, 0.9], "range_without_RPBE": [0.9, 0.7, 0.6]}}}, "in_rev-vdW-DF2": {"apart": {"CCHCHCHC(C)CHC*": "C to 3 Ru (×3); C to 1 Ru (×3)", "CCHC(C)CHCHCC*": "C to 3 Ru (×3); C to 2 Ru; C to 1 Ru (×2)", "H*": "H to 3 Ru"}, "along_the_path": {"before": {"eV_against_the_top_on_the_structures_mesh": -1.47, "parting_C2–H3_Å": 1.1, "bonded": "C to 3 Ru (×3); C to 1 Ru (×3)"}, "top": {"eV_against_the_top_on_the_structures_mesh": 0.0, "parting_C2–H3_Å": 1.48, "bonded": "C to 3 Ru (×3); C to 1 Ru (×3); H to 1 Ru"}, "after": {"eV_against_the_top_on_the_structures_mesh": -0.88, "parting_C2–H3_Å": 2.82, "bonded": "C to 3 Ru (×3); C to 2 Ru; H to 3 Ru; C to 1 Ru (×2)"}}, "at_the_top": {"bonds_to_the_slab_Å": {"C1–Ru(s)": [1.99, 2.07, 2.17], "C2–Ru(s)": [2.08], "H3–Ru(s)": [1.7], "C8–Ru(s)": [2.4], "C9–Ru(s)": [1.96, 2.0, 2.08], "C10–Ru(s)": [2.35], "C12–Ru(s)": [2.02, 2.04, 2.07]}, "own_bonds_Å": {"C1–C2": 1.37, "C2–C4": 1.45, "C4–C6": 1.36, "C6–C8": 1.45, "C8–C9": 1.43, "C8–C10": 1.48, "C10–C12": 1.43}, "bader_charge_e": -1.43, "bader_charges_e": {"C1": -0.4, "C2": -0.19, "C4": 0.02, "C6": 0.03, "C8": -0.05, "C9": -0.46, "C10": -0.07, "C12": -0.49}, "work_function_eV": {"the_layer_alone": 5.67, "with_it": 4.82}, "wavenumbers_cm-1": "867i 120 186 204 266 312 342 354 386 395 431 460 490 505 538 569 608 659 702 755 778 892 914 954 1106 1146 1159 1239 1329 1354 1441 1518 1723 3046 3053 3075", "to_the_nearest_spectators_Å": ["H3–N(l) 3.30", "C6–C(l) 3.64"], "structure_Å": "C1 0.00 0.00 1.36; C2 -0.72 -0.96 2.02; H3 -2.14 -0.94 1.64; C4 -0.67 -1.81 3.19; H5 -1.24 -1.48 4.06; C6 -0.03 -3.01 3.22; H7 -0.14 -3.64 4.11; C8 0.86 -3.47 2.17; C9 1.44 -2.58 1.22; C10 1.56 -4.78 2.15; H11 1.35 -5.53 2.91; C12 2.68 -4.83 1.26; Ru(s) -1.45 -0.97 0.08; Ru(s) 1.38 -0.92 0.11; Ru(s) -0.04 1.46 0.02; Ru(s) -0.04 -3.32 -0.04; Ru(s) 2.77 -3.27 -0.05; Ru(s) 1.27 -5.65 -0.02; Ru(s) 4.06 -5.66 0.05; N(l) -5.43 -1.03 1.89; C(l) -2.75 -4.63 1.42"}}, "run_times": ["a search for a fragment's layers with the learned potential PET-MAD (92 atoms): 2,597 s on 16 vCPUs (AMD EPYC).", "anneals by molecular dynamics, and relaxations with a learned potential, and not DFT (68 atoms): 94 s on one shared H100.", "relaxations with a learned potential, and not DFT (68 atoms): 1 s on one shared H100.", "rev-vdW-DF2 relaxation of a slab in our DFT code, 4 runs (68 atoms): 43 to 53 s each on 16 vCPUs (AMD EPYC).", "rev-vdW-DF2 single point on a slab in our DFT code, with a search for lower electronic states, 4 runs (68 to 80 atoms): 57 to 411 s each on 16 vCPUs (AMD EPYC, Intel Xeon).", "a search for a fragment's poses with the learned potential PET-MAD (76 atoms): 538 s on 16 vCPUs (AMD EPYC).", "a search for a step's saddles with the learned potential PET-MAD, 2 runs (76 to 80 atoms): 419 to 996 s each on 16 vCPUs (AMD EPYC).", "a search for a fragment's poses among spectators with the learned potential PET-MAD (80 atoms): 240 s on 16 vCPUs (Intel Xeon).", "rev-vdW-DF2 search for a saddle and its ends in our DFT code, with the learned potential PET-MAD choosing the steps (80 atoms): 1,187 s on 16 vCPUs (AMD EPYC).", "r²SCAN+rVV10 single point on a slab in our DFT code, with a search for lower electronic states, 2 runs (68 to 80 atoms): 317 to 430 s each on 16 vCPUs (Intel Xeon).", "optB88-vdW single point on a slab in our DFT code, with a search for lower electronic states, 2 runs (68 to 80 atoms): 56 to 85 s each on 16 vCPUs (AMD EPYC, Intel Xeon).", "RPBE single point on a slab in our DFT code, with a search for lower electronic states, 2 runs (68 to 80 atoms): 46 to 74 s each on 16 vCPUs (AMD EPYC).", "rev-vdW-DF2 force constants of an adsorbate by finite differences in our DFT code, 2 runs (80 atoms): 510 to 1,852 s each on 16 vCPUs (AMD EPYC, Intel Xeon)."]}